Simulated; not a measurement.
{"formula": "CaTiF6", "space_group": "R-3", "property": "effective masses", "method": {"name": "r²SCAN without spin–orbit coupling or phonons, as the bare bands' conductivity masses, averaged over each edge's carriers at 300 K", "program": "The DFT code and BoltzTraP2 26.3.1"}, "notes": ["A carrier's mass is the harmonic mean over directions.", "The distance to the next band is the least at one k-point, among the states within 0.1 eV of the edge.", "Coordinates of k are in the reciprocal axes of the conventional cell.", "The remaining notes are on the crystal's structure and ground state.", "The gap of a halide in r²SCAN is typically 25 to 35% too narrow, by our tests."], "caution": "Some of these results are doubtful; see the notes after them.", "structure": {"cell": {"a": 5.659, "c": 14.306}, "sites": [["Ca", "3a", 0, 0, 0], ["Ti", "3b", 0, 0, 0.5], ["F", "18f", 0.0326, 0.4457, 0.2422]], "relaxed_in": "r²SCAN", "starting_structure": "a calculated one from the Materials Project"}, "values": {"electron_mass_mₑ": 10, "electron_masses_by_direction_mₑ": {"in the ab plane": 11, "along c": 9.5}, "electron_density_of_states_mass_mₑ": 27, "effective_density_of_conduction_states_at_300_K_per_cm3": 3.4e+21, "conduction_bottom_at": "zone-boundary point k = (0, 0.5, 1)", "distance_to_the_next_conduction_band_eV": 0.0, "hole_mass_mₑ": 12, "hole_masses_by_direction_mₑ": {"in the ab plane": 12, "along c": 12}, "hole_density_of_states_mass_mₑ": 28, "effective_density_of_valence_states_at_300_K_per_cm3": 3.7e+21, "valence_top_at": "Γ", "distance_to_the_next_valence_band_eV": 0.0}, "ground_state": {"method": "r²SCAN", "program": "dft", "energy_above_hull_meV_per_atom": 0, "magnetic_order": "none"}, "notes_on_the_results": {"notes": ["The conduction band comes within 0.02 eV of its bottom at Γ too.", "Two bands meet at the valence top, to within 5 meV."], "on_the_method": {"known_error": "We have no test on bands as narrow as its electrons' and holes', whose masses depend strongly on the functional, and whose real carriers often hop as small polarons."}}, "run_times": {"this_property": ["r²SCAN single point with band energies (8 atoms, 4×4×4 k-mesh, bands at 74 k-points): 11 s on 4 vCPUs (Intel Xeon).", "r²SCAN single point with band energies, 4 runs (8 atoms, 4×4×4 k-mesh): from 5 s (bands at 277 k-points) to 11 s (bands at 295 k-points) on 16 vCPUs (Intel Xeon), summing to 36 s.", "BoltzTraP2, band interpolation and Boltzmann transport (8 atoms, 11 bands, 622 irreducible k-points): 17 s on 4 vCPUs (AMD EPYC).", "Together these used 11 vCPU-minutes."]}}